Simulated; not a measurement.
{"formula": "HfZrZn2Ga2", "space_group": "P-3m1", "property": "relaxed structure and formation energy", "method": {"name": "r²SCAN", "program": "dft", "known_error": "On alloys and other crystals with few anions or none in our tests, it missed measured formation enthalpies by 0.05 eV per atom and volumes by 1.5% on average. Its competing phases and elements may have used any of our builds. Put on one zero, their energies agreed within 0.13 meV per atom in nine of ten, but about one magnetic run in fifty ended in another state."}, "notes": ["A learned potential took the relaxation's first steps, and DFT finished it. No distortion of lower symmetry was looked for, except any that an order of spins or orbitals brings, so the crystal may be unstable against one.", "The values with spin–orbit coupling rest on a further run, with no atom moved. All the others leave it out.", "The hull is built from a list of measured and predicted phases of these elements, in the same method. Most of those were relaxed by a learned potential and then loosely by DFT, which in a few left the potential's cell as it was.", "In our tests the cohesive energies of 22 transition metals missed by 0.4 eV per atom on average, and a compound carries its elements' errors in proportion.", "The states at the Fermi level are averaged over about 0.1 eV.", "Our list of phases has no other structure of this formula, so none was compared."], "values": {"formation_energy_eV_per_atom": -0.5, "energy_above_hull_meV_per_atom": 13, "cohesive_energy_eV_per_atom": 3.95, "band_gap_eV": 0.0, "states_at_fermi_level_per_eV_per_atom": 0.33, "unenhanced_sommerfeld_coefficient_mJ_per_K2_per_mol_of_atoms": 0.79, "density_g_per_cm3": 8.89, "volume_Å3_per_atom": 16.82, "magnetic_order": "none", "formation_energy_with_spin_orbit_eV_per_atom": -0.499, "band_gap_with_spin_orbit_eV": 0.0, "states_at_fermi_level_with_spin_orbit_per_eV_per_atom": 0.34, "dimensions_of_bonding": 3, "is_polar": false, "nearest_neighbours_Å": {"Zn–Ga": 2.46, "Hf–Zn": 2.91, "Zr–Ga": 2.95}, "neighbours": {"Hf": "6 Zn at 2.91 Å, 6 Ga at 2.92 Å and 2 Zr at 3.22 Å", "Zr": "6 Ga at 2.95 Å, 6 Zn at 2.96 Å and 2 Hf at 3.22 Å", "Zn": "4 Ga (3 at 2.46 and 1 at 3.16 Å), 3 Hf at 2.91 Å and 3 Zr at 2.96 Å", "Ga": "4 Zn (3 at 2.46 and 1 at 3.16 Å), 3 Hf at 2.92 Å and 3 Zr at 2.95 Å"}, "shortest_distances_of_other_pairs_Å": {"Zn–Zn": 3.99}, "lowest_mixture_of_other_formulas": [{"formula": "ZrZn2Ga", "space_group": "P4/mmm", "share_of_atoms": 0.667, "formation_energy_eV_per_atom": -0.467, "structure_is_by_analogy": true}, {"formula": "HfGa", "space_group": "I4_1/amd", "share_of_atoms": 0.333, "formation_energy_eV_per_atom": -0.604, "structure_is_by_analogy": true}], "energy_above_that_mixture_meV_per_atom": 13}, "structure": {"cell": {"a": 4.253, "c": 6.442}, "sites": [["Hf", "1a", 0, 0, 0], ["Zr", "1b", 0, 0, 0.5], ["Zn", "2d", "1/3", "2/3", 0.2438], ["Ga", "2d", "1/3", "2/3", 0.7538]], "relaxed_in": "r²SCAN", "before_relaxation": {"source": "a calculated one from the Open Quantum Materials Database", "space_group": "P-3m1", "cell": {"a": 4.297, "c": 6.42}, "sites": [["Hf", "1a", 0, 0, 0], ["Zr", "1b", 0, 0, 0.5], ["Zn", "2d", "1/3", "2/3", 0.2464], ["Ga", "2d", "1/3", "2/3", 0.7538]]}}, "notes_on_the_results": {"notes": ["The formation energy is relative to hcp Hf, ω-Zr (lower in r²SCAN than its usual form), hcp Zn and α-Ga.", "The HfGa in the mixture lies 29 meV per atom below a measured form, which is in space group Pbcm (COD 1522450).", "No lower state came from starting with parallel or opposed spins."]}, "run_times": {"relaxation_and_ground_state": ["The learned potential PET-MAD, first guess at the structure, which DFT may not use (6 atoms): 13 s on 4 vCPUs (AMD EPYC).", "r²SCAN single point, 8 runs: from 8 s (6 atoms, 144 k-points, spin-polarised) to 16 s (12 atoms, 192 k-points, spin-polarised, light settings) on 4 vCPUs, summing to 84 s.", "r²SCAN single point, 2 runs (12 atoms, spin-polarised, light settings): 12 s (192 k-points) and 16 s (256 k-points) on 16 vCPUs (AMD EPYC).", "r²SCAN relaxation (6 atoms, 450 k-points, 5 steps): 14 s on 4 vCPUs (AMD EPYC).", "r²SCAN relaxation (6 atoms, 972 k-points, 5 steps): 11 s on 16 vCPUs (AMD EPYC).", "r²SCAN single point with band energies (6 atoms, 450 k-points, bands at 231 k-points): 18 s on 4 vCPUs (AMD EPYC).", "r²SCAN single point with density of states (6 atoms, 240 k-points, 1,920-point k-mesh for the density of states): 9 s on 4 vCPUs (AMD EPYC).", "r²SCAN+SOC single point with density of states (6 atoms, 240 k-points, 1,920-point k-mesh for the density of states): 17 s on 16 vCPUs (AMD EPYC).", "Together these used 24 vCPU-minutes."]}}